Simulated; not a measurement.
{"film": "MoSi2", "face": "tetragonal MoSi₂(112)", "precursor": "MoF6", "co_reactants": ["SiCl4", "H2"], "about": "A calculated cycle of thermal atomic layer deposition (ALD), in growth on one face of the film itself, so it says nothing of nucleation on another material. Its values are calculated, and use a measurement only where they say so. The precursor and the process may never have been tried, and volatility wasn't calculated. * marks an adsorbed species, (g) a gas and (s) a solid. Formulas show which atoms are joined, and no multiple bonds.", "caveat": "In rev-vdW-DF2's tests of this slab with Cl, CO and an adatom, a finer k-mesh than the energies' moved an energy of adsorption by up to 0.02 eV (1.8%), a wider cell (where the site was the same) by 0.03 eV (2.3%), and more held layers by 0.09 eV (7.4%), where the percentages are of those energies' mean size. Its outer atoms shift off their symmetric places, in patterns that lie within 0.02 eV a cell of one another. The film is taken to be this form of the crystal, though it may grow in another, or be amorphous.", "series": ["Thermal ALD on tetragonal MoSi₂(112) with SiCl4 and then H2, in which the metal's precursor changes", "Thermal ALD on tetragonal MoSi₂(112) from MoF6, in which the co-reactant changes", "Thermal ALD from MoF6 and SiCl4 and then H2, in which the film or its face changes"], "conditions": "MoF6 at 10 Pa for 2 s, then SiCl4 at 100 Pa for 10 s, then H2 at 100 Pa for 10 s, each followed by 5 s in vacuum.", "method": {"slab": "The slab was cut from the crystal at rev-vdW-DF2's lattice (a = 3.215, c = 7.867 Å), and is 8.3 Å thick, with its lowest 57% of atoms held and Si outermost. In rev-vdW-DF2 it had the lowest surface energy of 19 endings of 9 low-index faces that aren't polar, each in its smallest cell, at chemical potentials midway between those of the film's equilibria with its two neighbouring solids.", "dft": "Plane-wave PAW DFT in our DFT code. Each adsorbed fragment and each step was calculated alone on a slab about 11 to 14 Å wide. Learned potentials proposed poses and paths, and rev-vdW-DF2 gave the structures and the adsorbates' harmonic vibrations. r²SCAN+rVV10, optB88-vdW and RPBE are single points on those. optB88-vdW is close kin to rev-vdW-DF2, so their agreement shows little. RPBE has no dispersion, and can leave a molecule unbound on those structures, which acts as a false barrier to its landing, so its kinetics means little for bulky precursors.", "network": "The steps were listed by rule: the loss of each ligand, the scissions of small fragments, chosen transfers of H and of ligands, and the ways to volatile products. A step outside that list may be faster. A metal complex or silane that any of our cycles doses is taken only in the pose in which it lands, even where a step makes it on the face. Some have a form that is lower by 0.2 to about 2 eV, so such a step can be far too slow.", "rates": "Harmonic transition-state theory, on the adsorbates' own modes less a saddle's lowest, with those under 50 cm⁻¹ raised to that, and ideal gases with their full entropy. There's no tunnelling, and equivalent paths count once. Diffusion and a molecule's landing in its adsorbed state are assumed to have no barrier. An atom joins or leaves a solid, with no barrier, as a bare adatom. On a flat face a lone one usually lies well above the solid, so the last ligand may leave more easily at a real step or island. A metal atom can also do so with one of the face's O, as at a kink, and in a further run with one halogen. Either can give etching, which may or may not be real. Where DFT's layers of a compound film's own elements, or of Al or Zn, gather into islands, atoms also pass straight between those and the solids, which can speed etching as well as growth, though a step's values are a lone adatom's. Other atoms first have to leave theirs.", "simulation": "Our own mean-field rate equations, with 15 sites a nm² and nothing fitted to measurements, ran from the clean face for up to 100 cycles. Residues can go on building up for thousands, so even a growth that isn't marked as still changing may later fall, or stop. By-products never return, one with a metal, Si or B but no C or H leaves no faster than its vapour pressure in that functional allows (where it isn't also a reactant, and the calculated solids and 100 Pa of O2 can make it up; RPBE's is often many powers of ten above the others', and can give false etching), and the face keeps its structure. In a cycle, residues stay on top and block the face, and a solid that their chemical potentials favour is only noted. The precursor was also run by itself, on the steps that all its cycles on this face share, and once more with its metal's carbides, nitrides, oxides and phosphides free to grow and one atomic layer of the film within reach. Any carbon of its own can also become graphite, with no barrier, in a third such run, and in no other. In those three its own O, and its N except on a nitride, are crowded as its other fragments are. No other solid has a surface of its own, so the model can miss the growth of an oxide that ends a real window. The cycles ended sooner only where they repeated exactly, or were very slow to integrate. Any others are marked as still changing if their deposit varied by over 5% plus 0.005 atoms a nm² in the last 30, unless they swing. A swing's mean can depend on the time steps. The metal and each calculated compound of the film's two elements can grow, with no barrier to nucleation or to mixing, though a bare metal atom reaches a compound only through its pure solid, and one atomic layer of the earlier film can react in each cycle, or in the whole of a reactant's run by itself. Many windows rest on that depth. Si or B that nothing takes up stays adsorbed, so its dose limits itself by assumption. Bare foreign adatoms that are under 1e-20 a site name no solid, unless the face also holds islands of them, or bare carbon chains.", "crowding": "A fragment's binding weakens as in DFT's layers of it, or of one with the same two or more atoms other than H, and steeply beyond the densest, which a small cell can make too sharp for a large ligand. Any other, and NH3, is raised by the layer's spreading pressure times its van der Waals footprint, and if it's volatile by at most its binding. Any attraction in DFT's layers is left out, unless single atoms gather into islands. A gas with a calculated vapour pressure counts as volatile above 1e-4 Pa, a sharp switch that can itself start or stop the growth. Only this cycle's own layers lend their curves, so another cycle on this face may crowd the same fragment differently. A molecule that may lie on top of the layer takes almost no room, so one that evaporates slowly can pile up past a layer. A metal complex's saddle is raised as its reactants are, and any other by the mean of its two sides. There are no hydrogen bonds between unlike species, so NH3 and H2O are hindered too much. In 5678 of our rev-vdW-DF2 calculations of a fragment or a saddle in a layer of another, made after this rule was chosen, the mean rise was 0.52 eV, and 0.80 eV by this rule, whose mean error was 0.50 eV (77% of the rises' mean size). 40% of those layers were of O, CO, Cl or F, and 75% on pure metals. A full layer can jam, since a step's products need their whole size in it, which can give a false lack of growth. Growth can be very sensitive to those sizes: making one residue 7% smaller cut one cycle's a hundredfold, and giving fragments that differ only in H their own sizes, in place of one, moved some onsets by over 200 K, in several functionals alike. The model also assumes that H crowds only H, that bare metal atoms crowd only each other, that a co-reactant's own O, N, halogen, Si, B, Al or Zn species crowd only each other (but for O beside a halide or oxide precursor), and that all the rest crowd each other. In DFT's layers those groups do crowd each other. The assumption stands in for a real layer's defects and for reactions on top of it, so the groups' amounts can add up to more than a real face holds. One further run has a single group."}, "checks_against_measurements": ["This model missed our pass mark against published processes (70% of each outcome right, and temperatures within 50 K, better than guessing their median and 75% in order). So did an earlier version, whose cases guided its changes. It ran at its own doses, on flat faces, and is fitted to no case, but wasn't built blind to any. Growth counted, self-limited or not, at any temperature that the paper tried, unless one foreign solid stayed favoured. The figures are rev-vdW-DF2's. Its new cases are too few for a pass. Of 6 processes that grew the metal, it grew it in 3, but all of those are just old cases with one more dose. In 6 that grew an oxide or a nitride, it grew no metal, but nothing else either. For 7 precursors, its temperatures of decomposition were a mean 219 K from the published ones (42% of the absolute temperature; +162 K with its sign), or 120 K (23%; +40 K) if their carbon can become graphite, against 85 K for guessing their median. Many of the published ones are only upper bounds, and one is disputed. On the old cases, which are no test of the changes, it grew the metal in 19 of the 24 that did (RPBE in 4, and rev-vdW-DF2 in 2 if every adsorbate crowds every other), and wrongly in 3 of the 11 that didn't. It was off by 78 K (16%; +58 K) in 18 lowest reported temperatures of growth, against 47 K for guessing, and by 267 K (50%; +255 K) in 8 of decomposition, or 126 K (24%; +37 K) with graphite, against 86 K. Temperatures outside 50 to 650 °C count as those ends, and without graphite 9 of the 15 precursors didn't decompose below 650 °C. Most of the processes that grew the metal burn the ligands of Ru, Rh or Ir, and none confirms the model's growth from a chloride, or of a silicide or an aluminide.", "Against the tabulated enthalpies of 26 whole reactions of 12 precursors (halides, carbonyls and RuO₄), for each molecule of precursor, the mean absolute error was 1.57 eV (47% of the mean size) in rev-vdW-DF2, 1.59 (47%) in r²SCAN+rVV10, 1.94 (57%) in optB88-vdW and 1.76 (52%) in RPBE. Every one was too far uphill in every method, so the methods' spread doesn't show this error. VASP repeated three of them in all but RPBE, and was a further 0.05 to 0.36 eV uphill (2% to 13% of the error). In rev-vdW-DF2, 93 differences between them of over 0.3 eV (5.1 on average) were 15% off, and 95% had the right sign. So rev-vdW-DF2 missed our pass mark (0.5 eV and 15%). For 3 that burn two precursors' ligands, the mean absolute error was 5.53 eV (8.9% of the mean size) in rev-vdW-DF2, 4.46 (7.1%) in r²SCAN+rVV10, 5.67 (9.1%) in optB88-vdW and 4.88 (7.8%) in RPBE. So rev-vdW-DF2 missed our pass mark (the same).", "Against 15 barriers of small molecules on Ru, Rh, Ir and NiAl, derived from measurements (three are those of functionals that match molecular beams, one of them RPBE), the mean absolute error was 0.41 eV (46% of the mean size) in rev-vdW-DF2, 0.50 (55%) in r²SCAN+rVV10, 0.35 (39%) in optB88-vdW and 0.16 (18%) in RPBE. On average rev-vdW-DF2 put the 7 from the gas 0.56 eV (77%) too low, the 5 splittings on the surface 0.29 eV (31%) too low and the 3 recombinations 0.28 eV (22%) too high. In rev-vdW-DF2, 29 differences between them of over 0.2 eV (0.87 on average) were 58% off, and 86% had the right sign. So rev-vdW-DF2 missed our pass mark (0.2 eV and 25%, with differences under 50% off and 85% right in sign). RPBE met it. Trends between faces are barely tested. No measured case had a halogen, a precursor or a large ligand, or was on Mo or a silicide.", "Against 9 binding energies of H, O and small molecules on Ru, Rh and Ir, derived from measurements, the mean absolute error was 0.33 eV (29% of the mean size) in rev-vdW-DF2, 0.49 (43%) in r²SCAN+rVV10, 0.33 (29%) in optB88-vdW and 0.29 (25%) in RPBE. In rev-vdW-DF2, all of them were too strong. RPBE's error is mostly that of NH₃ and two alkanes, which it binds too weakly or not at all. In rev-vdW-DF2, 7 differences between them of over 0.2 eV (0.61 on average) were 25% off, and 100% had the right sign. So rev-vdW-DF2 missed our pass mark (0.2 eV and 25%, with differences under 50% off and 85% right in sign). Trends between faces are barely tested. No measured case had a halogen, a precursor or a large ligand, or was on Mo or a compound."], "this_network": {"fragments": 50, "steps": {"with a saddle": 60, "with no saddle on their lowest proposed path": 4, "with an estimated top": 5, "dropped, since a fragment of theirs falls apart by itself": 2}, "layers": 9}, "how_steps_are_given": "Each functional's list is the reaction energy and the barrier (electronic, in eV), and log10 of the rate constant per second at 200, 300 and 400 °C. All are for the bare face, and count from reactants that lie apart, so crowding changes them. A rate is the constant times each reactant's coverage, and a landing's is for one site at its dose's pressure. The bonds and the prefactor are rev-vdW-DF2's, and the prefactor goes with the electronic barrier at 300 °C. The lists of fastest steps rank only scissions, chosen transfers and desorption, and not additions or most other reverse steps, which may be faster.", "cycle": {"simulation": "rev-vdW-DF2's at 425 °C", "outcome": "self-limited growth, off the film's composition", "its last cycle's balance for each Mo atom, to two figures, without traces but with side reactions, which an endless supply of gas can make huge": "21 MoF6(g) + 0.6 SiCl4(g) + 13 H2(g) → Mo(s) + 19 MoF5(g) + 0.43 MoF4(g) + 0.6 SiF4(g) + 2.4 HCl(g) + 24 HF(g)", "route": "One closed route along that cycle's net flows, for one unit of Mo. Others run beside it, so its net reaction needn't be the balance. On balance this route takes up no SiCl4.", "net": {"reaction": "MoF6(g) + 3 H2(g) → Mo(s) + 6 HF(g)", "electronic energy, and free energy at 200, 300 and 400 °C with each gas at 1 bar, in eV": {"rev-vdW-DF2": [1.44, 0.23, -0.1, -0.42], "r²SCAN+rVV10": [1.54, 0.34, 0.01, -0.31], "optB88-vdW": [1.88, 0.67, 0.34, 0.02], "RPBE": [1.14, -0.07, -0.39, -0.71]}, "agreement": "The functionals disagree on the sign at 300 °C, where they differ by up to 0.73 eV, or 348% of its mean size.", "by_other_methods": {"about": "Enthalpy at 298 K, partly from measurement. The gases and the solid's free atoms are in each method, in Gaussians, with rev-vdW-DF2's vibrations. The atoms condense by their elements' measured enthalpies of sublimation (CRC Handbook, 2000), and a compound forms from its elements in rev-vdW-DF2. It has no spin–orbit coupling, whose lowering of a heavy atom would put deposition further downhill. No rate or simulation uses it. Against the tabulated enthalpies of 12 reductions of gaseous halides and oxides by H₂, the mean absolute error was 0.46 eV (20% of the mean size) in ωB97M-V, 0.55 (23%) in ωB97M(2) and 0.35 (15%) in CCSD(T). So ωB97M-V missed our pass mark (0.5 eV and 15%). On the 26 reactions by which the slabs' methods were checked, the mean absolute error was 0.72 eV (21% of the mean size) in ωB97M-V, 0.85 (25%) in ωB97M(2) and 0.32 (9.4%) in CCSD(T). On the 3 that burn ligands, the mean absolute error was 1.68 eV (2.7% of the mean size) in ωB97M-V, 1.68 (2.7%) in ωB97M(2) and 0.32 (2.1%) in CCSD(T) (on the 1 that gave a value). No scored case had Rh or Ir.", "enthalpy_at_25_°C_eV": {"CCSD(T)": -1.06, "ωB97M-V": -0.62, "ωB97M(2)": -0.22}}}, "doses": [{"dose": "MoF6", "sum": "MoF6(g) → Mo(s) + 6 F*", "steps": [{"step": "MoF6(g) → MoF6*", "rev-vdW-DF2": [-2.46, 0.0, 3.7, 3.7, 3.7], "r²SCAN+rVV10": [-3.16, 0.0, 3.7, 3.7, 3.7], "optB88-vdW": [-2.69, 0.0, 3.7, 3.7, 3.7], "RPBE": [-1.92, 0.0, 3.7, 3.7, 3.7]}, {"step": "MoF6* → MoF5* + F*", "rev-vdW-DF2": [-1.19, 9.2, 9.8, 10.2], "r²SCAN+rVV10": [-1.44, 0.43, 8.1, 8.9, 9.5], "optB88-vdW": [-1.14, 0.35, 9.0, 9.6, 10.1], "RPBE": [-0.88, 0.4, 8.5, 9.2, 9.7], "bonds_at_the_saddle": "Mo–F 3.31 Å", "log10_prefactor": 12.7}, {"step": "MoF5* → MoF4* + F*", "note": "In DFT further bonds parted beyond its top.", "rev-vdW-DF2": [-0.96, 0.16, 10.9, 11.2, 11.4], "r²SCAN+rVV10": [-0.97, 0.27, 9.8, 10.3, 10.6], "optB88-vdW": [-0.94, 0.16, 10.9, 11.2, 11.4], "RPBE": [-1.08, 0.19, 10.5, 10.9, 11.1], "bonds_at_the_saddle": "Mo–F 2.96 Å", "log10_prefactor": 12.6}, {"step": "MoF4* → MoF3* + F*", "rev-vdW-DF2": [-1.14, 0.09, 11.4, 11.6, 11.7], "r²SCAN+rVV10": [-0.86, 0.23, 9.9, 10.3, 10.6], "optB88-vdW": [-1.03, 0.1, 11.3, 11.5, 11.6], "RPBE": [-1.03, 0.24, 9.8, 10.3, 10.6], "bonds_at_the_saddle": "Mo–F 2.27 Å", "log10_prefactor": 12.3}, {"step": "MoF3* → MoF2* + F*", "note": "In DFT further bonds parted beyond its top.", "rev-vdW-DF2": [-0.35, 0.06, 12.3, 12.5, 12.5], "r²SCAN+rVV10": [-0.31, 0.1, 12.0, 12.1, 12.3], "optB88-vdW": [-0.5, 0.04, 12.5, 12.6, 12.7], "RPBE": [-0.39, 0.02, 12.8, 12.8, 12.8], "bonds_at_the_saddle": "Mo–F 2.65 Å", "log10_prefactor": 13.0}, {"step": "MoF2* → MoF* + F*", "note": "Its lowest proposed path had no saddle. Any further barrier is the height of a pose on that path over the lowest one.", "rev-vdW-DF2": [-2.16, 0.0, 13.0, 13.1, 13.1], "r²SCAN+rVV10": [-2.35, 0.0, 13.0, 13.1, 13.1], "optB88-vdW": [-2.0, 0.0, 13.0, 13.1, 13.1], "RPBE": [-2.42, 0.0, 13.0, 13.1, 13.1], "log10_prefactor": 13.1}, {"step": "MoF* → Mo* + F*", "rev-vdW-DF2": [0.08, 0.64, 5.5, 6.7, 7.5], "r²SCAN+rVV10": [0.02, 0.63, 5.7, 6.8, 7.6], "optB88-vdW": [0.08, 0.65, 5.4, 6.6, 7.4], "RPBE": [0.11, 0.72, 4.7, 6.0, 6.9], "bonds_at_the_saddle": "Mo–F 2.05 Å", "log10_prefactor": 12.3}, {"step": "Mo* → Mo(s)", "reaction_energy_eV": {"rev-vdW-DF2": -0.7, "r²SCAN+rVV10": -0.64, "optB88-vdW": -0.71, "RPBE": -0.48}}]}, {"dose": "H2", "sum": "3 H2(g) + 6 F* → 6 HF(g)", "steps": [{"step": "H2(g) → H2*", "times": "3", "rev-vdW-DF2": [-0.06, 0.0, 5.8, 5.7, 5.7], "r²SCAN+rVV10": [-0.06, 0.0, 5.8, 5.7, 5.7], "optB88-vdW": [-0.08, 0.0, 5.8, 5.7, 5.7], "RPBE": [0.02, 0.02, 5.8, 5.7, 5.7]}, {"step": "H2* → 2 H*", "times": "3", "rev-vdW-DF2": [-0.98, 0.7, 3.0, 4.2, 4.9], "r²SCAN+rVV10": [-1.19, 0.66, 3.4, 4.5, 5.2], "optB88-vdW": [-1.0, 0.76, 2.4, 3.6, 4.5], "RPBE": [-0.97, 0.78, 2.2, 3.4, 4.3], "bonds_at_the_saddle": "H–H 0.95 Å", "log10_prefactor": 10.3}, {"step": "F* + H* → HF*", "times": "6", "rev-vdW-DF2": [1.98, 2.33, -10.9, -6.7, -3.8], "r²SCAN+rVV10": [2.2, 2.53, -13.1, -8.5, -5.3], "optB88-vdW": [2.05, 2.44, -12.1, -7.7, -4.6], "RPBE": [1.92, 2.41, -11.8, -7.4, -4.4], "bonds_at_the_saddle": "F–H 1.13 Å", "log10_prefactor": 13.7}, {"step": "HF* → HF(g)", "times": "6", "rev-vdW-DF2": [0.26, 0.26, 11.4, 11.7, 12.0], "r²SCAN+rVV10": [0.3, 0.3, 10.9, 11.3, 11.6], "optB88-vdW": [0.28, 0.28, 11.2, 11.5, 11.8], "RPBE": [0.09, 0.09, 13.0, 13.1, 13.1], "log10_prefactor": 14.0}]}]}, "competing_reactions": {"fastest_steps_of_each_reactant_and_ligand": {"MoF6*": [{"step": "MoF6* → MoF5* + F*", "values": "as above"}, {"step": "MoF6* + SiCl3* → MoF5* + SiCl3F*", "note": "Its top isn't a converged saddle, but is held where a learned potential's was. In DFT further bonds parted beyond its top.", "rev-vdW-DF2": [0.02, 0.53, 5.3, 6.3, 7.0], "r²SCAN+rVV10": [-0.15, 0.53, 5.3, 6.3, 7.0], "optB88-vdW": [0.07, 0.64, 4.1, 5.3, 6.1], "RPBE": [0.28, 1.29, -2.8, -0.4, 1.3], "log10_prefactor": 10.9}, {"step": "MoF6* → MoF6(g)", "rev-vdW-DF2": [2.46, 2.46, -10.7, -6.3, -3.2], "r²SCAN+rVV10": [3.16, 3.16, -18.1, -12.4, -8.4], "optB88-vdW": [2.69, 2.69, -13.1, -8.3, -4.9], "RPBE": [1.92, 1.92, -4.9, -1.5, 0.8], "log10_prefactor": 15.3}], "SiCl4*": [{"step": "SiCl4* → SiCl4(g)", "rev-vdW-DF2": [0.41, 0.41, 12.0, 12.5, 12.9], "r²SCAN+rVV10": [0.42, 0.42, 11.8, 12.4, 12.8], "optB88-vdW": [0.52, 0.52, 10.8, 11.6, 12.1], "RPBE": [-0.23, 0.0, 13.0, 13.1, 13.1], "log10_prefactor": 16.1}, {"step": "SiCl4* → SiCl3* + Cl*", "rev-vdW-DF2": [-1.45, 4.0, 5.5, 6.5], "r²SCAN+rVV10": [-1.54, 0.95, 2.5, 4.3, 5.5], "optB88-vdW": [-1.46, 0.87, 3.4, 5.0, 6.1], "RPBE": [-1.36, 1.13, 0.7, 2.7, 4.2], "bonds_at_the_saddle": "Si–Cl 2.16 Å", "log10_prefactor": 12.7}], "H2*": [{"step": "H2* → H2(g)", "rev-vdW-DF2": [0.06, 0.06, 11.5, 11.4, 11.4], "r²SCAN+rVV10": [0.06, 0.06, 11.5, 11.5, 11.4], "optB88-vdW": [0.08, 0.08, 11.3, 11.3, 11.2], "RPBE": [-0.02, 0.0, 12.3, 12.1, 12.0], "log10_prefactor": 12.0}, {"step": "H2* → 2 H*", "values": "as above"}, {"step": "H2* + F* → HF* + H*", "rev-vdW-DF2": [1.0, 1.67, -8.0, -5.0, -2.9], "r²SCAN+rVV10": [1.0, 1.72, -8.5, -5.4, -3.3], "optB88-vdW": [1.06, 1.75, -8.8, -5.7, -3.5], "RPBE": [0.95, 1.78, -9.2, -6.0, -3.8], "bonds_at_the_saddle": "H–H 0.99 Å, H–F 1.23 Å", "log10_prefactor": 9.7}]}, "the_precursor_alone": {"about": "One dose and purge of the precursor on the clean face at 400 °C, in rev-vdW-DF2's simulation.", "gases_given_off_less_taken_up_per_nm2": {"MoF6(g)": -42, "MoF5(g)": 38, "SiF4(g)": 10, "MoF4(g)": 0.79}, "left_on_each_nm2": {"F*": 19}, "one_of_its_routes": "MoF6(g) → MoF5(g) + F*", "steps": [{"step": "MoF6(g) → MoF6*", "values": "as above"}, {"step": "MoF6* → MoF5* + F*", "values": "as above"}, {"step": "MoF5* → MoF5(g)", "rev-vdW-DF2": [2.75, 2.75, -10.2, -5.3, -1.9], "r²SCAN+rVV10": [3.41, 3.41, -17.3, -11.1, -6.8], "optB88-vdW": [2.87, 2.87, -11.5, -6.4, -2.8], "RPBE": [1.73, 1.73, 0.6, 3.7, 5.8], "log10_prefactor": 18.9}]}, "by_thermodynamics": {"about": "Each reactant's most favourable overall reaction by itself or with the film, whatever its rate, among the calculated solids and this network's gases, by rev-vdW-DF2's free energy at 300 °C.", "MoF6": {"reaction": "3/2 MoSi2(s) + MoF6(g) → 1/2 Mo5Si3(s) + 3/2 SiF4(g)", "electronic energy, and free energy at 200, 300 and 400 °C with each gas at 1 bar, in eV": {"rev-vdW-DF2": [-5.4, -5.75, -5.83, -5.9], "r²SCAN+rVV10": [-5.92, -6.27, -6.35, -6.42], "optB88-vdW": [-5.6, -5.95, -6.03, -6.1], "RPBE": [-5.25, -5.61, -5.68, -5.76]}, "agreement": "The functionals agree on the sign at 300 °C, where they differ by up to 0.67 eV, or 11% of its mean size."}, "SiCl4": "none", "H2": "none"}, "decomposition_in_the_gas": {"method": "Single points in Gaussian bases in our DFT code, on PBE0-D3(BJ) structures, for the single steps that a search with the learned potential OrbMol-v2 found likeliest. Saddles have transition-state theory's rates, and bonds that break without one a ceiling, from rejoining at every collision. The rates are for 10 Pa of the vapour in 100 Pa of N2, and are forward ones alone, so less is lost where the products rejoin. Surfaces, chains and routes of several steps aren't counted, and can be far faster. Against 5 measured rates of silanes' and aluminium alkyls' eliminations at high pressure, the rates were off by a mean factor of 18.1 in ωB97M-V, 19.8 in PBE0-D3(BJ) and 86.0 in r²SCAN-D4. As free-energy barriers, in ωB97M-V, 8 differences between them of over 0.2 eV (0.68 on average) were 29% off, and 100% had the right sign. So ωB97M-V missed our pass mark (tenfold, with differences under 50% off and 85% right in sign). No transition metal's rate was checked, nor the slowing at low pressure. These rates aren't in the simulation.", "MoF6": {"fastest_at_400_°C": "MoF6 → MoF5 + F", "log10 of a ceiling on the calculated channels' forward rate per second at 200, 300 and 400 °C": {"ωB97M-V": [-19.4, -12.8, -8.2], "PBE0-D3(BJ)": [-20.0, -13.2, -8.6], "r²SCAN-D4": [-26.0, -18.2, -12.8], "ωB97M(2)": [-21.4, -14.5, -9.6], "CCSD(T)": [-19.9, -13.2, -8.6]}}, "SiCl4": {"fastest_at_400_°C": "SiCl4 → SiCl3 + Cl", "log10 of a ceiling on the calculated channels' forward rate per second at 200, 300 and 400 °C": {"ωB97M-V": [-33.7, -25.2, -19.3], "PBE0-D3(BJ)": [-31.8, -23.6, -18.0], "r²SCAN-D4": [-31.6, -23.5, -17.9], "ωB97M(2)": [-33.3, -24.9, -19.1], "CCSD(T)": [-32.7, -24.4, -18.6]}}, "H2": {"fastest_at_400_°C": "H2 → 2 H", "log10 of a ceiling on the calculated channels' forward rate per second at 200, 300 and 400 °C": {"ωB97M-V": [-39.8, -31.6, -25.8], "PBE0-D3(BJ)": [-38.0, -30.1, -24.5], "r²SCAN-D4": [-39.4, -31.3, -25.6], "ωB97M(2)": [-39.8, -31.6, -25.8], "CCSD(T)": [-40.2, -31.9, -26.1]}}}}, "simulated_growth": {"about": "Simulated every 25 °C. Growth is the metal's atoms a nm² in the last cycle, and counts from 0.15. It's unlimited, as in chemical vapour deposition, if it's over 30 or if a dose of the precursor by itself still deposits over a quarter as much after 200 to 1,900 s of it, on the shared steps, which lack any traps or routes that this cycle's add. That deposit may then still be changing, by tenfold or more. What one reactant deposits otherwise is named at about that share, and etching is a net loss of the metal. Such rates assume an endless supply of gas. Self-limited growth needn't be saturated, since the cycle may clear the residues that stop a reactant by itself. A window is where growth is self-limited, the metal's share of the deposit is within 9 at.% of the film's, the precursor doesn't go on depositing with its residues, and no foreign solid is named. One is named only if it's favoured at the end of every dose (in unlimited growth, of the precursor's), among the elements and the incomplete set of compounds, nearly all binary, that were calculated. The face also has to hold over one atom a nm² of each of its foreign elements, even if only in whole ligands, so a solid may be favoured within a window too. Of several, the one that gains most for each of its atoms is named, though another may be more stable. All four functionals put every checked deposition from a halide, a carbonyl or RuO4 too far uphill, by about half of its enthalpy's mean size, so a lack of growth, or etching, may be false even where they agree.", "doubt": "Near or below the simulated amounts of F*, DFT's layers rebuild the face or react, so their saturation is unsure, and a real face may go on reacting.", "rev-vdW-DF2": {"outcomes": {"50 to 400 °C": "no growth of MoSi2", "425 to 650 °C": "self-limited growth, off the film's composition"}, "°C": [100, 150, 200, 250, 300, 350, 400], "Mo in a cycle": [0, 0, 0, -0.0057, 0, 0, 0.0092], "Si in a cycle": [-0.0051, 0, -0.005, -0.018, -0.0087, 0, 0], "Mo from the precursor alone": [0, 0, 0, 0, 0, 0, 0], "still_changing_in_the_last_cycle": "75 to 100 and 300 to 325 °C", "where_the_film_loses_almost_only_Si,_which_can't_last": "50 and 125 °C", "at_400_°C_where_the_cycles_give_no_growth": {"left_on_each_nm2": {"F*": 16, "Cl*": 1.3, "MoCl*": 1.2, "H*": 0.07}, "most_limiting_step": "F* + H* → HF*, in the dose and purge of H2. Its barrier on the bare face is 2.33 eV. Made ten times faster both ways, it raises the growth a few cycles later from 0.0092 to 0.75, the most of 23 tried that pile up no residue. Over the last 20 of 200 more cycles the mean growth is 0.75 with that haste, and 0.0092 without."}}, "r²SCAN+rVV10": {"outcomes": {"50 to 125 °C": "no growth of MoSi2, with solid MoF3 favoured", "150 °C": "no growth of MoSi2", "175 to 350 °C": "no growth of MoSi2, with solid MoF3 favoured", "375 to 475 °C": "no growth of MoSi2", "500 to 650 °C": "self-limited growth, off the film's composition"}, "°C": [100, 150, 200, 250, 300, 350, 400], "Mo in a cycle": [0, 0, 0, 0, -0.0058, -0.0079, 0], "Si in a cycle": [0, -0.059, -0.031, 0, -0.011, -0.018, -0.068], "Mo from the precursor alone": [0, 0, 0, 0, 0, 0, 0], "still_changing_in_the_last_cycle": "225 and 350 to 425 °C", "where_the_film_loses_almost_only_Si,_which_can't_last": "125 to 200 °C", "at_400_°C_where_the_cycles_give_no_growth": {"left_on_each_nm2": {"F*": 18, "MoCl*": 2.7, "H*": 0.62, "Cl*": 0.56}, "most_limiting_step": "None was confirmed. Making Cl* + H* → HCl* ten times faster both ways raises the growth a few cycles later from -0.0037 to 0.052, the most of 25 tried that pile up no residue, but that gain fades. Over the last 20 of 200 more cycles the mean growth is -8.5e-09 with that haste, and -0.00031 without. No other step was followed so long."}}, "optB88-vdW": {"outcomes": {"50 to 125 °C": "no growth of MoSi2", "150 to 325 °C": "no growth of MoSi2, with solid MoF3 favoured", "350 to 450 °C": "no growth of MoSi2", "475 to 650 °C": "self-limited growth, off the film's composition"}, "°C": [100, 150, 200, 250, 300, 350, 400], "Mo in a cycle": [0, 0, 0, -0.0066, -0.007, 0, 0], "Si in a cycle": [-0.008, 0, -0.01, -0.063, -0.015, 0, 0], "Mo from the precursor alone": [0, 0, 0, 0, 0, 0, 0], "still_changing_in_the_last_cycle": "125 and 250 to 350 °C", "where_the_film_loses_almost_only_Si,_which_can't_last": "50 to 100 °C", "at_400_°C_where_the_cycles_give_no_growth": {"left_on_each_nm2": {"F*": 17, "MoCl*": 2.0, "Cl*": 1.7, "H*": 0.23}, "most_limiting_step": "F* + H* → HF*, in the dose and purge of H2. Its barrier on the bare face is 2.44 eV. Made ten times faster both ways, it raises the growth a few cycles later from -1.5e-06 to 0.077, the most of 33 tried that pile up no residue. Over the last 20 of 200 more cycles the mean growth is 0.079 with that haste, and -1.3e-06 without."}}, "RPBE": {"outcomes": {"50 to 400 °C": "no growth of MoSi2", "425 to 500 °C": "etching", "525 to 650 °C": "etching; a dose converts or removes nearly all of the main solid within reach, so the amounts may depend on that assumed depth"}, "°C": [100, 150, 200, 250, 300, 350, 400], "Mo in a cycle": [0, 0, 0, 0, 0, 0, -0.075], "Si in a cycle": [0, -0.051, 0, -0.0093, -0.017, 0, -0.15], "Mo from the precursor alone": [0, 0, 0, 0, 0, 0, 0], "still_changing_in_the_last_cycle": "100, 150 and 300 °C", "where_the_film_loses_almost_only_Si,_which_can't_last": "75, 125, 175 and 250 to 275 °C", "at_400_°C_where_the_cycles_give_no_growth": {"left_on_each_nm2": {"F*": 13, "H*": 0.069}}}, "rev-vdW-DF2, if every adsorbate crowds every other": {"50 to 275 °C": "no growth of MoSi2", "300 to 325 °C": "no growth of MoSi2, with solid MoF3 favoured", "350 to 375 °C": "no growth of MoSi2", "400 °C": "no growth of MoSi2, with solid MoF3 favoured", "425 to 625 °C": "no growth of MoSi2", "650 °C": "etching"}, "rev-vdW-DF2, if a metal atom can join or leave the film with one halogen, as at a kink": {"50 to 400 °C": "no growth of MoSi2", "425 to 650 °C": "self-limited growth, off the film's composition"}}, "one_simulated_cycle": {"about": "Cycle 15 of rev-vdW-DF2's simulation at 425 °C, on each nm². Only the largest amounts are given.", "doses": [{"dose": "MoF6", "gases_given_off_less_taken_up": {"MoF6(g)": -3.8, "MoF5(g)": 3.5, "MoF4(g)": 0.079, "HF(g)": 0.024}, "left_after_its_purge": {"F*": 19, "Cl*": 1.2, "MoCl*": 0.92}, "change_in_solids": {"Mo(s)": 0.19}}, {"dose": "SiCl4", "gases_given_off_less_taken_up": {"SiCl4(g)": -0.11, "SiF4(g)": 0.11}, "left_after_its_purge": {"F*": 18, "Cl*": 1.3, "MoCl*": 1.2}, "change_in_solids": {"Mo(s)": -0.3}}, {"dose": "H2", "gases_given_off_less_taken_up": {"HF(g)": 4.3, "H2(g)": -2.4, "HCl(g)": 0.44}, "left_after_its_purge": {"F*": 14, "Cl*": 1.2, "MoCl*": 0.92}, "change_in_solids": {"Mo(s)": 0.29}}]}, "simulated_window_up_to_400_°C": {"rev-vdW-DF2": "none", "r²SCAN+rVV10": "none", "optB88-vdW": "none", "RPBE": "none", "agreement": "No functional has one.", "rev-vdW-DF2, if every adsorbate crowds every other": "none", "rev-vdW-DF2, if a metal atom can join or leave the film with one halogen, as at a kink": "none"}}